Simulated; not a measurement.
{"formula": "Ba2LuCrO6", "space_group": "Fm-3m", "property": "Bader charges", "method": {"name": "r²SCAN+U (U = 1 eV on Cr), with Bader's analysis of the density", "program": "our DFT code", "known_error": "In our tests on over 100 crystals, our DFT code's and VASP's mean charges of an element differed by 0.01 e in the median, and by about 0.3 e at most, in perchlorates, where our DFT code's match a calculation with all the electrons."}, "notes": ["A Bader charge is not an oxidation state: in a salt it's usually smaller, and in an alloy it also counts how the atoms share the space.", "Our own script averages the atoms' charges, and gives any maximum of the density on a bond between two like atoms of a non-metal or metalloid to those atoms.", "The remaining notes are on the crystal's structure and ground state.", "r²SCAN+U can choose the wrong magnetic order, or give one to a crystal that really has none."], "structure": {"cell": {"a": 8.152}, "sites": [["Ba", "8c", 0.25, 0.25, 0.25], ["Lu", "4a", 0, 0, 0], ["Cr", "4b", 0.5, 0.5, 0.5], ["O", "24e", 0.2687, 0, 0]], "relaxed_in": "r²SCAN+U (U = 1 eV on Cr)", "starting_structure": "a calculated one from the Alexandria database"}, "values": {"mean_charges_e": {"Ba": 1.58, "Lu": 2.16, "Cr": 2.22, "O": -1.25}, "mean_basin_volumes_Å3": {"Ba": 21.3, "Lu": 11.2, "Cr": 6.3, "O": 12.5}}, "ground_state": {"method": "r²SCAN+U", "program": "our DFT code", "energy_above_hull_meV_per_atom": 82, "magnetic_order": "ferromagnetic"}, "notes_on_the_results": {"notes": ["The remaining notes are on the crystal's structure and ground state.", "In our tests on oxides of tetravalent or pentavalent Cr, so narrow a gap in r²SCAN with a U was typically a quarter of HSE06's. So it may be several times too narrow, though the only one that we could set against measurement was too wide."]}, "run_times": {"this_property": ["Our DFT code, r²SCAN+U single point with Bader charges (10 atoms, 8×8×8 k-mesh, spin-polarised): 68 s on 4 vCPUs (Intel Xeon)."]}}